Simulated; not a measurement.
{"formula": "Ba3Gd4O9", "space_group": "R3", "property": "shifts of the vibrations at Γ with pressure", "method": {"name": "harmonic modes at Γ, from force constants by displacements in r²SCAN, in cells with 2% less and more volume, with the shape and atoms relaxed, in the same magnetic order", "program": "The DFT code, with our own scripts for the modes and their slopes", "known_error": "We haven't tested a magnet's slopes against measurement, but in 14 insulators without moments, half of 62 measured slopes, all under 10 cm⁻¹ per GPa, were met within 0.4."}, "notes": ["A Grüneisen parameter is −d ln ν/d ln V, and a slope is that times the frequency over the bulk modulus, both at zero pressure and 0 K.", "Under 50 cm⁻¹ neither a Grüneisen parameter nor a slope counts as a value, since a small error in the forces can change them much.", "In our tests, two codes' Grüneisen parameters differed by up to 0.15 for lines above 170 cm⁻¹, and mostly by up to 0.4 for those from 90 to 150, and none under 90 was compared. For a line near 90 cm⁻¹ that pressure softens fast, they were −5.9 and −4.4.", "Polar modes are taken at their transverse frequencies.", "Wavevectors q are in the reciprocal axes of the conventional cell.", "The remaining notes are on the crystal's structure and ground state.", "The gap in r²SCAN is typically 20 to 30% too narrow, by our tests.", "r²SCAN can choose the wrong magnetic order, or give one to a crystal that really has none."], "caution": "Some of these results are doubtful; see the notes after them.", "values": {"highest_mode_slope_cm-1_per_GPa": 7.7, "highest_mode_gruneisen_parameter": 1.25, "least_gruneisen_parameter_of_modes_from_50_cm-1": 0.3, "modes": [{"frequency_cm-1": 20, "symmetry": "A", "allowed_in": "Raman and infrared", "gruneisen_parameter": null, "slope_cm-1_per_GPa": null, "kinetic_energy_and_motion": "Ba 84%"}, {"frequency_cm-1": 72, "symmetry": "E", "allowed_in": "Raman and infrared", "gruneisen_parameter": 1.7, "slope_cm-1_per_GPa": 1.2, "kinetic_energy_and_motion": "Ba 44%, Gd 31%, O 25%"}, {"frequency_cm-1": 77, "symmetry": "E", "allowed_in": "Raman and infrared", "gruneisen_parameter": 2.4, "slope_cm-1_per_GPa": 1.8, "kinetic_energy_and_motion": "Ba 69%, Gd 26%"}, {"frequency_cm-1": 96, "symmetry": "A", "allowed_in": "Raman and infrared", "gruneisen_parameter": 2.0, "slope_cm-1_per_GPa": 1.9, "kinetic_energy_and_motion": "Ba 75%, Gd 25%"}, {"frequency_cm-1": 106, "symmetry": "E", "allowed_in": "Raman and infrared", "gruneisen_parameter": 3.2, "slope_cm-1_per_GPa": 3.3, "kinetic_energy_and_motion": "Ba 75%, Gd 16%"}, {"frequency_cm-1": 109, "symmetry": "A", "allowed_in": "Raman and infrared", "gruneisen_parameter": 0.3, "slope_cm-1_per_GPa": 0.3, "kinetic_energy_and_motion": "Ba 74%, Gd 19%"}, {"frequency_cm-1": 125, "symmetry": "A", "allowed_in": "Raman and infrared", "gruneisen_parameter": 1.7, "slope_cm-1_per_GPa": 2.0, "kinetic_energy_and_motion": "Gd 86%"}, {"frequency_cm-1": 130, "symmetry": "E", "allowed_in": "Raman and infrared", "gruneisen_parameter": 3.1, "slope_cm-1_per_GPa": 3.8, "kinetic_energy_and_motion": "Gd 66%, Ba 20%"}, {"frequency_cm-1": 136, "symmetry": "E", "allowed_in": "Raman and infrared", "gruneisen_parameter": 2.8, "slope_cm-1_per_GPa": 3.7, "kinetic_energy_and_motion": "Gd 43%, Ba 34%, O 23%"}, {"frequency_cm-1": 154, "symmetry": "A", "allowed_in": "Raman and infrared", "gruneisen_parameter": 3.3, "slope_cm-1_per_GPa": 4.8, "kinetic_energy_and_motion": "O 89%"}, {"frequency_cm-1": 154, "symmetry": "E", "allowed_in": "Raman and infrared", "gruneisen_parameter": 1.6, "slope_cm-1_per_GPa": 2.3, "kinetic_energy_and_motion": "O 68%, Gd 16%, Ba 16%"}, {"frequency_cm-1": 180, "symmetry": "E", "allowed_in": "Raman and infrared", "gruneisen_parameter": 0.61, "slope_cm-1_per_GPa": 1.1, "kinetic_energy_and_motion": "Gd 64%, O 34%"}, {"frequency_cm-1": 184, "symmetry": "A", "allowed_in": "Raman and infrared", "gruneisen_parameter": 1.37, "slope_cm-1_per_GPa": 2.4, "kinetic_energy_and_motion": "Gd 85%"}, {"frequency_cm-1": 186, "symmetry": "A", "allowed_in": "Raman and infrared", "gruneisen_parameter": 0.88, "slope_cm-1_per_GPa": 1.6, "kinetic_energy_and_motion": "Gd 80%"}, {"frequency_cm-1": 190, "symmetry": "E", "allowed_in": "Raman and infrared", "gruneisen_parameter": 0.3, "slope_cm-1_per_GPa": 0.5, "kinetic_energy_and_motion": "O 51%, Gd 45%"}, {"frequency_cm-1": 208, "symmetry": "E", "allowed_in": "Raman and infrared", "gruneisen_parameter": 1.18, "slope_cm-1_per_GPa": 2.3, "kinetic_energy_and_motion": "O 79%, Gd 20%"}, {"frequency_cm-1": 215, "symmetry": "A", "allowed_in": "Raman and infrared", "gruneisen_parameter": 1.95, "slope_cm-1_per_GPa": 4.0, "kinetic_energy_and_motion": "O 98%"}, {"frequency_cm-1": 221, "symmetry": "A", "allowed_in": "Raman and infrared", "gruneisen_parameter": 1.45, "slope_cm-1_per_GPa": 3.0, "kinetic_energy_and_motion": "O 78%, Gd 20%; stretches Gd–O"}, {"frequency_cm-1": 253, "symmetry": "A", "allowed_in": "Raman and infrared", "gruneisen_parameter": 2.11, "slope_cm-1_per_GPa": 5.1, "kinetic_energy_and_motion": "O 95%"}, {"frequency_cm-1": 266, "symmetry": "E", "allowed_in": "Raman and infrared", "gruneisen_parameter": 1.01, "slope_cm-1_per_GPa": 2.6, "kinetic_energy_and_motion": "O 89%"}, {"frequency_cm-1": 304, "symmetry": "E", "allowed_in": "Raman and infrared", "gruneisen_parameter": 0.84, "slope_cm-1_per_GPa": 2.5, "kinetic_energy_and_motion": "O 98%"}, {"frequency_cm-1": 313, "symmetry": "E", "allowed_in": "Raman and infrared", "gruneisen_parameter": 0.62, "slope_cm-1_per_GPa": 1.9, "kinetic_energy_and_motion": "O 98%"}, {"frequency_cm-1": 354, "symmetry": "A", "allowed_in": "Raman and infrared", "gruneisen_parameter": 0.81, "slope_cm-1_per_GPa": 2.8, "kinetic_energy_and_motion": "O 98%; stretches Gd–O"}, {"frequency_cm-1": 373, "symmetry": "A", "allowed_in": "Raman and infrared", "gruneisen_parameter": 0.3, "slope_cm-1_per_GPa": 1.1, "kinetic_energy_and_motion": "O 93%"}, {"frequency_cm-1": 401, "symmetry": "E", "allowed_in": "Raman and infrared", "gruneisen_parameter": 2.18, "slope_cm-1_per_GPa": 8.3, "kinetic_energy_and_motion": "O 97%; stretches Gd–O"}, {"frequency_cm-1": 447, "symmetry": "E", "allowed_in": "Raman and infrared", "gruneisen_parameter": 1.8, "slope_cm-1_per_GPa": 7.7, "kinetic_energy_and_motion": "O 98%; stretches Gd–O"}, {"frequency_cm-1": 459, "symmetry": "E", "allowed_in": "Raman and infrared", "gruneisen_parameter": 2.08, "slope_cm-1_per_GPa": 9.1, "kinetic_energy_and_motion": "O 99%; stretches Gd–O"}, {"frequency_cm-1": 513, "symmetry": "A", "allowed_in": "Raman and infrared", "gruneisen_parameter": 1.41, "slope_cm-1_per_GPa": 6.9, "kinetic_energy_and_motion": "O 99%; stretches Gd–O"}, {"frequency_cm-1": 586, "symmetry": "A", "allowed_in": "Raman and infrared", "gruneisen_parameter": 1.16, "slope_cm-1_per_GPa": 6.5, "kinetic_energy_and_motion": "O 98%; stretches Gd–O"}, {"frequency_cm-1": 644, "symmetry": "A", "allowed_in": "Raman and infrared", "gruneisen_parameter": 1.25, "slope_cm-1_per_GPa": 7.7, "kinetic_energy_and_motion": "O 99%; stretches Gd–O"}], "bulk_modulus_GPa": 105, "percent_change_of_axes_for_1_percent_of_volume": {"a": 0.31, "c": 0.37}}, "structure": {"cell": {"a": 6.165, "c": 25.827}, "sites": [["Ba", "3a", 0, 0, 0], ["Ba", "3a", 0, 0, 0.1676], ["Ba", "3a", 0, 0, 0.5784], ["Gd", "3a", 0, 0, 0.3024], ["Gd", "3a", 0, 0, 0.4282], ["Gd", "3a", 0, 0, 0.7397], ["Gd", "3a", 0, 0, 0.8661], ["O", "9b", 0.0151, 0.4304, 0.0289], ["O", "9b", 0.0939, 0.759, 0.9174], ["O", "9b", 0.1023, 0.3449, 0.4747]], "relaxed_in": "r²SCAN", "starting_structure": "a calculated one from the Open Quantum Materials Database"}, "ground_state": {"method": "r²SCAN", "program": "dft", "energy_above_hull_meV_per_atom": 33, "magnetic_order": "ferrimagnetic", "kind_of_order_is_decided_in_this_method": false}, "notes_on_the_results": {"notes": ["Its harmonic spectrum, by frozen waves, has a mode of 12i cm⁻¹ at q = (0, 1/2, 1), so the crystal may distort at 0 K, and all of this is for the undistorted structure.", "The remaining notes are on the crystal's structure and ground state.", "The magnetic order is undecided, since the lowest states are too close to rank with confidence. Its opposed Gd moments are equal, as in an antiferromagnet, and it counts as ferrimagnetic only because no symmetry relates their sites."]}, "run_times": {"this_property": ["r²SCAN relaxation in a fixed cell, 5 runs (16 atoms, 196 k-points, spin-polarised): from 46 s (3 steps) to 75 s (6 steps) on 16 vCPUs (AMD EPYC), summing to 4.9 min.", "r²SCAN finite-difference Γ-point phonons with their ground state, 3 runs (16 atoms, 32 k-points, spin-polarised): 6.7 to 9.9 min each on 16 vCPUs (Intel Xeon), summing to 24 min.", "Together these used 7.7 vCPU-hours."]}}